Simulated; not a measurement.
{"formula": "Tm6ReO12", "space_group": "R-3", "property": "infrared spectrum", "method": {"name": "r²SCAN, from the harmonic vibrations at Γ and the Born charges, with those charges from Berry phases, and with the electronic permittivity in HSE06", "program": "our DFT code", "known_error": "In our tests of r²SCAN on 200 measured infrared and Raman lines of 41 crystals, half of the frequencies were within 1.6% and nine in ten within 7%, soft ones worst, but no intensity was compared with a measurement; none of those tests used our PAW files with 4f in the core or was on a magnet."}, "notes": ["In our tests HSE06's electronic permittivity was 5% below the measured one in MnO, and 7 to 25% below PBEsol+U's in four oxides.", "By symmetry, the optical modes are 9Ag + 9Eg, seen in Raman spectra alone; and 9Au + 9Eu, seen in infrared spectra alone.", "Only a few kinds of bond are examined in naming a mode's motion, so it may also stretch others.", "The lines are at their harmonic, transverse frequencies. Stability away from Γ wasn't calculated. Intensities are areas, averaged over directions and for a mole of the formula as it's written. A relative one has the largest as 100, and is null where symmetry forbids the line. Brackets give the direction of the field that is absorbed. Only the main shares of the kinetic energy are given.", "The values leave out spin–orbit coupling.", "The remaining notes are on the crystal's structure and ground state.", "Tm is calculated as trivalent, with its 4f electrons held in the core, so their moment and levels are left out. Its PAW file is pslibrary's, regenerated with an added f projector that was set by agreement with VASP.", "Tm's empty 4f level may really lie below the conduction band, and narrow the gap.", "The ground state's values with spin–orbit coupling are our DFT code's without it, plus the changes that VASP finds in r²SCAN, since our DFT code can't add it with our PAW files that hold 4f electrons in the core.", "The magnetic orders were compared without spin–orbit coupling, which is strong on Re, and can change which is lowest.", "r²SCAN can choose the wrong magnetic order, or give one to a crystal that really has none."], "caution": "The crystal's structure or ground state is in some doubt; see the notes after the results.", "structure": {"cell": {"a": 9.605, "c": 9.116}, "sites": [["Tm", "18f", 0.0405, 0.2536, 0.6433], ["Re", "3a", 0, 0, 0], ["O", "18f", 0.0315, 0.2221, 0.3992], ["O", "18f", 0.0368, 0.1863, 0.8882]], "relaxed_in": "r²SCAN", "starting_structure": "a measured one from the Crystallography Open Database"}, "values": {"infrared_active_lines": 18, "strongest_line_cm-1": 347, "its_intensity_km_per_mol": 6839, "total_intensity_km_per_mol": 18530, "highest_polar_longitudinal_frequency_cm-1": 710, "lines": [{"frequency_cm-1": 83, "symmetry": "Eg", "relative_intensity": null, "raman_active": true, "kinetic_energy": "Tm 92%"}, {"frequency_cm-1": 97, "symmetry": "Au (∥ c)", "relative_intensity": 0, "raman_active": false, "kinetic_energy": "Tm 93%"}, {"frequency_cm-1": 100, "symmetry": "Eg", "relative_intensity": null, "raman_active": true, "kinetic_energy": "Tm 95%"}, {"frequency_cm-1": 109, "symmetry": "Eu (⊥ c)", "relative_intensity": 4, "raman_active": false, "kinetic_energy": "Tm 80%"}, {"frequency_cm-1": 114, "symmetry": "Ag", "relative_intensity": null, "raman_active": true, "kinetic_energy": "Tm 96%"}, {"frequency_cm-1": 130, "symmetry": "Ag", "relative_intensity": null, "raman_active": true, "kinetic_energy": "Tm 96%"}, {"frequency_cm-1": 137, "symmetry": "Eu (⊥ c)", "relative_intensity": 16, "raman_active": false, "kinetic_energy": "Tm 37%, O 36%, Re 28%"}, {"frequency_cm-1": 152, "symmetry": "Au (∥ c)", "relative_intensity": 1, "raman_active": false, "kinetic_energy": "Re 66%, Tm 25%"}, {"frequency_cm-1": 165, "symmetry": "Ag", "relative_intensity": null, "raman_active": true, "kinetic_energy": "Tm 90%"}, {"frequency_cm-1": 171, "symmetry": "Eu (⊥ c)", "relative_intensity": 2, "raman_active": false, "kinetic_energy": "Tm 89%"}, {"frequency_cm-1": 190, "symmetry": "Au (∥ c)", "relative_intensity": 0, "raman_active": false, "kinetic_energy": "Tm 94%"}, {"frequency_cm-1": 191, "symmetry": "Eg", "relative_intensity": null, "raman_active": true, "kinetic_energy": "Tm 75%, O 25%"}, {"frequency_cm-1": 254, "symmetry": "Eg", "relative_intensity": null, "raman_active": true, "kinetic_energy": "O 74%, Tm 26%"}, {"frequency_cm-1": 257, "symmetry": "Ag", "relative_intensity": null, "raman_active": true, "kinetic_energy": "O 84%, Tm 16%"}, {"frequency_cm-1": 257, "symmetry": "Eu (⊥ c)", "relative_intensity": 5, "raman_active": false, "kinetic_energy": "O 76%, Re 17%"}, {"frequency_cm-1": 265, "symmetry": "Au (∥ c)", "relative_intensity": 16, "raman_active": false, "kinetic_energy": "O 94%"}, {"frequency_cm-1": 321, "symmetry": "Eg", "relative_intensity": null, "raman_active": true, "kinetic_energy": "O 94%"}, {"frequency_cm-1": 329, "symmetry": "Au (∥ c)", "relative_intensity": 49, "raman_active": false, "kinetic_energy": "O 90%"}, {"frequency_cm-1": 347, "symmetry": "Eu (⊥ c)", "relative_intensity": 100, "raman_active": false, "kinetic_energy": "O 83%"}, {"frequency_cm-1": 371, "symmetry": "Ag", "relative_intensity": null, "raman_active": true, "kinetic_energy": "O 100%"}, {"frequency_cm-1": 379, "symmetry": "Eu (⊥ c)", "relative_intensity": 5, "raman_active": false, "kinetic_energy": "O 93%"}, {"frequency_cm-1": 389, "symmetry": "Au (∥ c)", "relative_intensity": 6, "raman_active": false, "kinetic_energy": "O 96%"}, {"frequency_cm-1": 405, "symmetry": "Eg", "relative_intensity": null, "raman_active": true, "kinetic_energy": "O 98%"}, {"frequency_cm-1": 411, "symmetry": "Au (∥ c)", "relative_intensity": 0, "raman_active": false, "kinetic_energy": "O 95%"}, {"frequency_cm-1": 415, "symmetry": "Ag", "relative_intensity": null, "raman_active": true, "kinetic_energy": "O 99%"}, {"frequency_cm-1": 430, "symmetry": "Eg", "relative_intensity": null, "raman_active": true, "kinetic_energy": "O 99%"}, {"frequency_cm-1": 440, "symmetry": "Eu (⊥ c)", "relative_intensity": 30, "raman_active": false, "kinetic_energy": "O 94%"}, {"frequency_cm-1": 490, "symmetry": "Ag", "relative_intensity": null, "raman_active": true, "kinetic_energy": "O 99%"}, {"frequency_cm-1": 519, "symmetry": "Au (∥ c)", "relative_intensity": 5, "raman_active": false, "kinetic_energy": "O 98%"}, {"frequency_cm-1": 525, "symmetry": "Eg", "relative_intensity": null, "raman_active": true, "kinetic_energy": "O 99%", "motion": "stretches Re–O"}, {"frequency_cm-1": 560, "symmetry": "Ag", "relative_intensity": null, "raman_active": true, "kinetic_energy": "O 99%"}, {"frequency_cm-1": 563, "symmetry": "Eu (⊥ c)", "relative_intensity": 12, "raman_active": false, "kinetic_energy": "O 98%", "motion": "stretches Re–O"}, {"frequency_cm-1": 595, "symmetry": "Au (∥ c)", "relative_intensity": 5, "raman_active": false, "kinetic_energy": "O 98%"}, {"frequency_cm-1": 605, "symmetry": "Eu (⊥ c)", "relative_intensity": 15, "raman_active": false, "kinetic_energy": "O 98%"}, {"frequency_cm-1": 664, "symmetry": "Eg", "relative_intensity": null, "raman_active": true, "kinetic_energy": "O 99%"}, {"frequency_cm-1": 783, "symmetry": "Ag", "relative_intensity": null, "raman_active": true, "kinetic_energy": "O 100%", "motion": "stretches Re–O"}]}, "ground_state": {"method": "r²SCAN", "program": "our DFT code", "energy_above_hull_meV_per_atom": 0, "magnetic_order_without_4f_moments": "ferromagnetic", "kind_of_order_is_decided_in_this_method": false}, "notes_on_the_results": {"notes": ["The Born charges, as means over directions and each element's atoms, are 3.87 for Tm, 7.38 for Re and −2.55 for O. A line's dipole needn't follow from the mean Born charges, since their principal values run from −4.31 to −1.57 for O.", "The remaining notes are on the crystal's structure and ground state.", "The magnetic order is undecided, since the lowest states are too close to rank with confidence.", "Without a U, the gap in r²SCAN of a compound with moments on an open d shell can be several times too narrow."]}, "run_times": {"this_property": ["Our DFT code, r²SCAN finite-difference Γ-point phonons with their ground state (19 atoms, 160 k-points, spin-polarised): 8.9 min on 16 vCPUs (AMD EPYC).", "Our DFT code, r²SCAN single point with Berry-phase polarisation, 20 runs (19 atoms, 6×6×6 k-mesh, spin-polarised): 15 to 75 s each on 16 vCPUs (AMD EPYC), summing to 18 min.", "Our DFT code, HSE06 single point (19 atoms, 54 k-points, spin-polarised): 3.7 min on 16 vCPUs (AMD EPYC).", "Our DFT code, HSE06 DFPT permittivity and Born charges with their ground state (19 atoms, 54 k-points, spin-polarised): 34 min on 32 vCPUs (Intel Xeon).", "Together these used 26 vCPU-hours."]}}